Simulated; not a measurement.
{"formula": "PbBeSiO4", "space_group": "Cm", "property": "band gap", "method": {"name": "HSE06, without phonons or spin–orbit coupling, but for the values that name the coupling", "program": "dft", "known_error": "In our tests on 56 compounds of Tl, Pb or Bi, HSE06 without spin–orbit coupling missed the measured gap by 0.5 eV on average, and was usually too wide."}, "notes": ["The change that spin–orbit coupling makes to the gap is from HSE06 made self-consistent with it.", "In our tests on 16 gaps under 4 eV, HSE06 with the coupling was 0.2 eV narrower than measured on average, and it can be 1 eV narrower in an ionic crystal.", "Coordinates of k are in the reciprocal axes of the conventional cell."], "caution": "The crystal's structure or ground state is in some doubt; see the notes after the results.", "values": {"band_gap_eV": 5.29, "gap_type": "indirect", "valence_top_at": "zone-boundary point k = (0.5, 0.5, 0)", "conduction_bottom_at": "zone-boundary point k = (1, 0, −0.5)", "least_direct_gap_eV": 5.51, "least_direct_gap_at": "zone-boundary point k = (0.5, 0.5, 0)", "band_gap_with_spin_orbit_eV": 4.88, "least_direct_gap_with_spin_orbit_eV": 5.04}, "structure": {"cell": {"a": 8.51, "b": 5.195, "c": 4.833, "beta": 123.51}, "sites": [["Pb", "2a", 0, 0, 0], ["Be", "2a", 0.2539, 0, 0.73], ["Si", "2a", 0.501, 0, 0.4768], ["O", "2a", 0.3035, 0, 0.1064], ["O", "2a", 0.4515, 0, 0.7567], ["O", "4b", 0.1215, 0.2442, 0.5128]], "relaxed_in": "r²SCAN", "starting_structure": "a calculated one, made by putting other elements into a structure from the Materials Project or the Crystallography Open Database and relaxing it with the learned potential PET-OMat"}, "ground_state": {"method": "r²SCAN", "program": "dft", "energy_above_hull_meV_per_atom": 15, "band_gap_eV": 4.49, "band_gap_with_spin_orbit_eV": 4.07, "magnetic_order": "none"}, "notes_on_the_results": {"notes": ["The remaining notes are on the crystal's structure and ground state.", "The crystal lies 15 meV per atom above another structure of this formula, one from our own calculations in space group Cc."]}, "run_times": {"this_property": ["HSE06 single point with band energies, 2 runs (7 atoms): 5 s (60 k-points, bands at 5 k-points) and 8 s (48 k-points, bands at 2 k-points) on 16 vCPUs.", "HSE06+SOC single point with band energies (7 atoms, 48 k-points, bands at 2 k-points): 45 s on 16 vCPUs (Intel Xeon).", "Together these used 15 vCPU-minutes."]}}